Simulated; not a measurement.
{"formula": "HfFeRh4Zn2", "space_group": "P4/mmm", "property": "Bader charges", "method": {"name": "r²SCAN, with Bader's analysis of the density", "program": "our DFT code", "known_error": "In our tests on over 100 crystals, our DFT code's and VASP's mean charges of an element differed by 0.01 e in the median, and by about 0.3 e at most, in perchlorates, where our DFT code's match a calculation with all the electrons."}, "notes": ["Sites are numbered by element in the order of the structure's list, and are given only where an element's atoms differ by 0.05 e or more.", "A Bader charge is not an oxidation state: in a salt it's usually smaller, and in an alloy it also counts how the atoms share the space.", "Our own script averages the atoms' charges, and gives any maximum of the density on a bond between two like atoms of a non-metal or metalloid to those atoms.", "Electrons between the atoms, as in an electride, count as an atom's unless the density has a maximum there.", "The values leave out spin–orbit coupling.", "The remaining notes are on the crystal's structure and ground state.", "r²SCAN can give a metal moments that are too large, or that the real one lacks, and can choose the wrong order."], "values": {"mean_charges_e": {"Hf": 1.74, "Fe": 0.72, "Rh": -0.78, "Zn": 0.33}, "charges_of_unlike_sites_e": {"Zn1": 0.38, "Zn2": 0.28}, "mean_basin_volumes_Å3": {"Hf": 11.8, "Fe": 10.5, "Rh": 17.2, "Zn": 11.1}}, "structure": {"cell": {"a": 4.301, "c": 6.125}, "sites": [["Hf", "1a", 0, 0, 0], ["Fe", "1d", 0.5, 0.5, 0.5], ["Rh", "4i", 0, 0.5, 0.2616], ["Zn", "1b", 0, 0, 0.5], ["Zn", "1c", 0.5, 0.5, 0]], "relaxed_in": "r²SCAN", "starting_structure": "a calculated one from the Open Quantum Materials Database"}, "ground_state": {"method": "r²SCAN", "program": "our DFT code", "energy_above_hull_meV_per_atom": 0, "magnetic_order": "ferromagnetic"}, "run_times": {"this_property": ["Our DFT code, r²SCAN single point with Bader charges (8 atoms, 768 k-points, spin-polarised): 69 s on 4 vCPUs (AMD EPYC)."]}}